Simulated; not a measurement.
{"series": "Core levels after a step on hydroxylated monoclinic HfO₂(-111), with 2.3 terminal OH and 2.3 bridging OH per nm²: first a precursor of Hf binds at O–H and loses NMe₂ as HNMe₂; and in this step the radical O takes a hydrogen from the grafted group's NMe₂", "what_changes": "the rest of the precursor", "about": "These values are gathered from the members' own records, and the series may have further members that aren't given here. A pair of members is compared in the methods that have both. The methods disagree on it if two put it in opposite orders, each by more than any stated margin, and it's otherwise too close to tell if one is within that margin. Signs are counted likewise. A percentage is null where the mean size is within the margin. Agreement between methods doesn't show that they're right.", "quantities": [{"quantity": "Hf 4f7/2 binding energy from the clean face's vacuum level, in eV", "methods_and_checks": ["Plane-wave PAW DFT in VASP 6.6.1, as the difference of total energies with and without a core hole, corrected on a surface for the hole's periodic images. Each functional takes the same structure, which r²SCAN+rVV10 in our DFT code relaxed, mostly from a learned potential's proposal. Each element's binding energies are tied to one measured line, so the functionals' agreement on their size shows little, and it's their changes between members that test them. The runs have a frozen core, and on our test molecules r²SCAN's 2p shifts of Al, Si, P and S were on average 6 to 7% larger than all-electron PySCF's, by up to 0.6 eV, and some metals' were off by as large a share or more. A small shift whose initial- and final-state parts nearly cancel can be off by a larger one. A member with unlike atoms of an element gives the sort that its note names. Unless the quantity names an element, that atom can be of another element from one member to the next, as the one that binds comes first. Outside metals each face has its own zero, its vacuum level, so a change of binding energy between faces includes that of their potentials, and spectra wouldn't show it as it stands. Members can differ in their site and coverage, and their own records have the known errors."], "members": [{"member": "Hf(NMe₂)₄", "note": "4f7/2 of Hf in C6H17HfN3, bonded to 3 N and C, and to 2 O of the surface; its sort is unchecked against measurements", "r²SCAN": 20.59, "HSE06": 20.56, "PBEsol": 20.27}, {"member": "HfCp(NMe₂)₃", "note": "4f7/2 of Hf in C9H16HfN2, bonded to 2 N and 6 C, and to 2 O of the surface; its sort is unchecked against measurements", "r²SCAN": 20.93, "HSE06": 20.86, "PBEsol": 20.62}], "agreement": {"margin": 0.1, "all methods": {"on_each_member's_sign": {"agree": 2, "disagree": 0}, "on_each_pair's_order": {"agree": 1, "disagree": 0}}, "HSE06 against r²SCAN": {"on_each_member's_sign": {"agree": 2, "disagree": 0}, "on_each_pair's_order": {"agree": 1, "disagree": 0}, "mean_difference": -0.05, "mean_absolute_difference_as_percent_of_the_mean_size": 0.2, "mean_absolute_difference_in_changes_between_members_as_percent_of_their_mean_size": 11.8}, "PBEsol against r²SCAN": {"on_each_member's_sign": {"agree": 2, "disagree": 0}, "on_each_pair's_order": {"agree": 1, "disagree": 0}, "mean_difference": -0.315, "mean_absolute_difference_as_percent_of_the_mean_size": 1.5, "mean_absolute_difference_in_changes_between_members_as_percent_of_their_mean_size": 2.9}}}, {"quantity": "N 1s binding energy from the clean face's vacuum level, in eV", "methods_and_checks": ["Plane-wave PAW DFT in VASP 6.6.1, as the difference of total energies with and without a core hole, corrected on a surface for the hole's periodic images. Each functional takes the same structure, which r²SCAN+rVV10 in our DFT code relaxed, mostly from a learned potential's proposal. Each element's binding energies are tied to one measured line, so the functionals' agreement on their size shows little, and it's their changes between members that test them. The runs have a frozen core, and on our test molecules r²SCAN's 2p shifts of Al, Si, P and S were on average 6 to 7% larger than all-electron PySCF's, by up to 0.6 eV, and some metals' were off by as large a share or more. A small shift whose initial- and final-state parts nearly cancel can be off by a larger one. A member with unlike atoms of an element gives the sort that its note names. Unless the quantity names an element, that atom can be of another element from one member to the next, as the one that binds comes first. Outside metals each face has its own zero, its vacuum level, so a change of binding energy between faces includes that of their potentials, and spectra wouldn't show it as it stands. Members can differ in their site and coverage, and their own records have the known errors."], "members": [{"member": "Hf(NMe₂)₄", "note": "1s of N in C6H17HfN3, bonded to 2 C and Hf, and to Hf of the surface; the mean of 1 at 403.22 and 1 at 403.59 in r²SCAN; its sort is unchecked against measurements", "r²SCAN": 403.4, "HSE06": 403.52, "PBEsol": 403.56}, {"member": "HfCp(NMe₂)₃", "note": "1s of N in C9H16HfN2, bonded to 2 C and Hf, and to Hf of the surface; the mean of 1 at 403.12 and 1 at 403.55 in r²SCAN; its sort is unchecked against measurements", "r²SCAN": 403.33, "HSE06": 403.44, "PBEsol": 403.51}], "agreement": {"margin": 0.1, "all methods": {"on_each_member's_sign": {"agree": 2, "disagree": 0}, "on_each_pair's_order": {"agree": 0, "disagree": 0, "too_close_to_tell": 1}}, "HSE06 against r²SCAN": {"on_each_member's_sign": {"agree": 2, "disagree": 0}, "on_each_pair's_order": {"agree": 0, "disagree": 0, "too_close_to_tell": 1}, "mean_difference": 0.115, "mean_absolute_difference_as_percent_of_the_mean_size": 0.0, "mean_absolute_difference_in_changes_between_members_as_percent_of_their_mean_size": null}, "PBEsol against r²SCAN": {"on_each_member's_sign": {"agree": 2, "disagree": 0}, "on_each_pair's_order": {"agree": 0, "disagree": 0, "too_close_to_tell": 1}, "mean_difference": 0.17, "mean_absolute_difference_as_percent_of_the_mean_size": 0.0, "mean_absolute_difference_in_changes_between_members_as_percent_of_their_mean_size": null}}}, {"quantity": "C 1s binding energy from the clean face's vacuum level, in eV", "methods_and_checks": ["Plane-wave PAW DFT in VASP 6.6.1, as the difference of total energies with and without a core hole, corrected on a surface for the hole's periodic images. Each functional takes the same structure, which r²SCAN+rVV10 in our DFT code relaxed, mostly from a learned potential's proposal. Each element's binding energies are tied to one measured line, so the functionals' agreement on their size shows little, and it's their changes between members that test them. The runs have a frozen core, and on our test molecules r²SCAN's 2p shifts of Al, Si, P and S were on average 6 to 7% larger than all-electron PySCF's, by up to 0.6 eV, and some metals' were off by as large a share or more. A small shift whose initial- and final-state parts nearly cancel can be off by a larger one. A member with unlike atoms of an element gives the sort that its note names. Unless the quantity names an element, that atom can be of another element from one member to the next, as the one that binds comes first. Outside metals each face has its own zero, its vacuum level, so a change of binding energy between faces includes that of their potentials, and spectra wouldn't show it as it stands. Members can differ in their site and coverage, and their own records have the known errors."], "members": [{"member": "Hf(NMe₂)₄", "note": "1s of C in C6H17HfN3, bonded to 2 H, N and Hf; its own record has a doubt; its sort is unchecked against measurements. Its energy was slow to settle, probably as electrons drifted into a level that the hole pulls down, so every functional's value may include some or all of that transfer.", "r²SCAN": 289.64, "HSE06": 289.76, "PBEsol": 289.56}, {"member": "HfCp(NMe₂)₃", "note": "1s of C in C9H16HfN2, bonded to 2 H, N and Hf; its sort is unchecked against measurements", "r²SCAN": 289.55, "HSE06": 289.67, "PBEsol": 289.49}], "agreement": {"margin": 0.1, "all methods": {"on_each_member's_sign": {"agree": 2, "disagree": 0}, "on_each_pair's_order": {"agree": 0, "disagree": 0, "too_close_to_tell": 1}}, "HSE06 against r²SCAN": {"on_each_member's_sign": {"agree": 2, "disagree": 0}, "on_each_pair's_order": {"agree": 0, "disagree": 0, "too_close_to_tell": 1}, "mean_difference": 0.12, "mean_absolute_difference_as_percent_of_the_mean_size": 0.0, "mean_absolute_difference_in_changes_between_members_as_percent_of_their_mean_size": null}, "PBEsol against r²SCAN": {"on_each_member's_sign": {"agree": 2, "disagree": 0}, "on_each_pair's_order": {"agree": 0, "disagree": 0, "too_close_to_tell": 1}, "mean_difference": -0.07, "mean_absolute_difference_as_percent_of_the_mean_size": 0.0, "mean_absolute_difference_in_changes_between_members_as_percent_of_their_mean_size": null}}}, {"quantity": "shift from the substrate's own line, of a surface atom that the species has changed, in eV", "methods_and_checks": ["Plane-wave PAW DFT in VASP 6.6.1, as the difference of total energies with and without a core hole, corrected on a surface for the hole's periodic images. Each functional takes the same structure, which r²SCAN+rVV10 in our DFT code relaxed, mostly from a learned potential's proposal. Each element's binding energies are tied to one measured line, so the functionals' agreement on their size shows little, and it's their changes between members that test them. The runs have a frozen core, and on our test molecules r²SCAN's 2p shifts of Al, Si, P and S were on average 6 to 7% larger than all-electron PySCF's, by up to 0.6 eV, and some metals' were off by as large a share or more. A small shift whose initial- and final-state parts nearly cancel can be off by a larger one. A member with unlike atoms of an element gives the sort that its note names. Unless the quantity names an element, that atom can be of another element from one member to the next, as the one that binds comes first. Outside metals each face has its own zero, its vacuum level, so a change of binding energy between faces includes that of their potentials, and spectra wouldn't show it as it stands. Members can differ in their site and coverage, and their own records have the known errors."], "members": [{"member": "Hf(NMe₂)₄", "note": "4f7/2 of surface Hf bonded to 6 O, and to N of the species; its sort is unchecked against measurements", "r²SCAN": -0.08, "HSE06": -0.03, "PBEsol": -0.11}, {"member": "HfCp(NMe₂)₃", "note": "4f7/2 of surface Hf bonded to 6 O, and to N of the species; its sort is unchecked against measurements", "r²SCAN": -0.06, "HSE06": -0.03, "PBEsol": -0.09}], "agreement": {"margin": 0.1, "all methods": {"on_each_member's_sign": {"agree": 0, "disagree": 0, "too_close_to_tell": 2}, "on_each_pair's_order": {"agree": 0, "disagree": 0, "too_close_to_tell": 1}}, "HSE06 against r²SCAN": {"on_each_member's_sign": {"agree": 0, "disagree": 0, "too_close_to_tell": 2}, "on_each_pair's_order": {"agree": 0, "disagree": 0, "too_close_to_tell": 1}, "mean_difference": 0.04, "mean_absolute_difference_as_percent_of_the_mean_size": null, "mean_absolute_difference_in_changes_between_members_as_percent_of_their_mean_size": null}, "PBEsol against r²SCAN": {"on_each_member's_sign": {"agree": 0, "disagree": 0, "too_close_to_tell": 2}, "on_each_pair's_order": {"agree": 0, "disagree": 0, "too_close_to_tell": 1}, "mean_difference": -0.03, "mean_absolute_difference_as_percent_of_the_mean_size": null, "mean_absolute_difference_in_changes_between_members_as_percent_of_their_mean_size": null}}}]}